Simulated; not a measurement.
{"material": "amorphous SiO₂/largely crystalline HfO₂ with an oxide layer of Sn, at 3.6×10¹⁴ cations/cm²", "family": "thinner and thicker dipole layers between amorphous silica and largely crystalline hafnia", "design": {"dopant": "Sn", "codopant": null, "share": 50, "cations": 4}, "added_cations_1e14_per_cm2": {"Sn": 3.63}, "method": "Learned potentials made this structure. NEP89 quenched the two films, and PET-MAD relaxed them, and then, with every mass set to 25 u, melted the middle of the stack at 5000 K, held it at 3200 K for 4.5 ps, cooled it to 1400 K in 9 ps and then to 100 K, and relaxed it. r²SCAN at 500 eV (PAW, Γ point, dipole correction) then relaxed it for up to 12 steps, towards 0.12 eV/Å. Atoms tagged 0 stayed where the potentials put them, and those tagged 2 moved as one body. The undoped stacks' and crystalline oxides' values were calculated beforehand in the DFT code, with the same PAW files. A threshold shift is the vacuum step of a blank, which is the same stack with a layer of HfO₂, less this stack's. The blank's layer has as many cations as this one. What HSE06 adds to the blank is taken from a blank with eight. No cell was tested for whether bonds still join the silica to the hafnia.", "check_against_measurements": "At this dose the method failed its check. With La, Al and Y, mean shifts from the blank were 0.165 V off, where predicting no shift gives 0.166, though the three came out in the measured order. From the stack with no layer, which wasn't the check's zero, they were 0.05 V off. The measured values were interpolated or scaled from other doses, and the other elements and quantities are unchecked at this one. No measured shift was compared for Sn.", "limits": "There is no silicon channel, gate metal or fixed charge, and the layer was put at the interface by hand. The potentials have no explicit long-range electrostatics. PET-MAD's energies favour large dipoles more than r²SCAN's do, so it probably exaggerates differences between layers. The slab's free faces can set its gap. The melt's height is fixed by an assumed volume for each oxide, which the added thickness mostly repeats.", "note": "This is one small glass. Its step scatters from glass to glass by 0.6 to 1.2 V, depending on the layer, so only the mean of many is a prediction. A state's shares are as the DFT code divides it among the atoms, and another division would give other shares.", "zero_of_the_shifts": "The blank only adds HfO₂ to HfO₂, which should shift nothing, yet its vacuum step lies 0.21 ± 0.05 V from that of the stack with no layer, for an unknown cause. So the zero of these shifts is unsure by about that much, and those from the blank were mostly more negative than the measured ones. This layer's mean shift is negative from the blank and positive from the stack with no layer, so the calculation doesn't show which way it moves a threshold.", "threshold_shift_of_all_cells_V": {"mean": -0.082, "standard_error": 0.066, "cells": 118, "mean_from_the_stack_with_no_layer": 0.111}, "left_out_of_the_mean_because": "the gap was under 0.2 eV", "r2SCAN": {"vacuum_step_hafnia_less_silica_eV": -3.149, "slab_gap_eV": 0.019, "highest_filled_state_shares": {"O": 0.95, "Si": 0.04, "Hf": 0.0, "Sn": 0.01}, "lowest_empty_state_shares": {"O": 0.51, "Si": 0.02, "Hf": 0.02, "Sn": 0.45}, "threshold_shift_V": 1.554, "largest_force_left_eV_per_angstrom": 0.434, "dopants": {"Sn": {"effective_coordination_number": 4.33, "oxygen_bond_angstrom": 2.108, "share_of_its_oxygens_on_Si": 0.71, "share_of_its_oxygens_on_Hf": 0.5}}, "Si_O_Si_bridges": 40, "oxygens_on_one_Si": 16, "O_O_bonds": 1}, "structure_from_the_learned_potentials": {"cell_angstrom": [10.5, 10.5, 28.0], "elements": "O O Si O O O O O O Si Si O Si Si Si O O O Si O O O Si O O O Si Si O O Si O O O Si O Si O O Si O O O O O Si O Si O Si Si O O Si Si Si O O O O O Si O O O O Si Si O O O O Hf O O Hf Hf O O Hf O O O Hf O O O O O O O O O Hf O O O Hf Hf O O Hf O Hf O O Hf O Hf O Hf O O O Hf O Hf Hf O O O O O Hf Hf O Hf Hf Hf Hf O O O O O O Hf O O O O Hf O O O O O O Sn O Sn Sn Sn O O O", "tags": "011110111000001011111011111000010110111000100010011000110110111011010101211221211111222112112222112221111222212121111222221121121111112211222222111111111111", "positions_angstrom": [[4.499, 5.243, 8.101], [2.13, 2.705, 9.701], [4.071, 6.158, 15.662], [7.096, 9.244, 13.288], [2.126, 7.912, 11.314], [5.368, 9.921, 7.93], [0.872, 1.174, 13.768], [9.986, 3.146, 9.717], [10.375, 9.667, 6.794], [0.792, 3.009, 8.751], [7.914, 2.068, 6.477], [8.447, 5.785, 8.61], [2.76, 0.124, 5.736], [0.438, 2.083, 5.966], [7.686, 5.939, 10.051], [2.792, 8.955, 5.323], [7.214, 7.741, 17.133], [7.54, 7.479, 10.568], [0.855, 8.496, 10.544], [3.759, 10.109, 17.203], [8.857, 9.086, 9.009], [0.823, 3.657, 5.582], [3.669, 8.353, 10.891], [6.134, 0.809, 9.922], [8.304, 10.104, 11.316], [7.526, 2.85, 10.71], [3.209, 3.132, 10.852], [3.788, 9.513, 8.124], [1.086, 4.467, 8.032], [6.609, 2.054, 5.472], [2.963, 7.455, 6.154], [4.384, 7.102, 10.167], [4.731, 3.863, 5.846], [4.757, 2.594, 10.962], [4.627, 5.579, 9.697], [4.02, 1.155, 5.318], [2.428, 1.803, 13.672], [0.765, 8.189, 8.967], [4.353, 8.858, 12.249], [8.201, 5.135, 7.153], [9.337, 1.757, 5.724], [6.716, 5.608, 6.584], [9.674, 3.087, 12.354], [8.079, 3.522, 7.181], [2.84, 0.066, 7.356], [6.01, 0.874, 8.346], [6.197, 5.295, 10.048], [5.057, 2.26, 6.004], [9.622, 5.495, 6.383], [9.005, 3.505, 10.967], [6.225, 1.95, 11.047], [3.342, 8.028, 7.631], [1.396, 0.926, 5.276], [5.08, 5.308, 6.572], [10.319, 9.416, 8.316], [7.168, 8.425, 14.685], [7.493, 1.018, 7.667], [0.441, 0.192, 9.323], [5.221, 4.98, 15.588], [1.676, 6.366, 6.171], [3.547, 4.707, 10.548], [7.684, 0.116, 12.727], [8.656, 5.104, 11.051], [4.261, 6.503, 5.773], [3.556, 9.51, 9.748], [0.214, 7.744, 17.049], [0.707, 5.04, 6.52], [8.604, 8.704, 10.549], [0.707, 1.94, 7.548], [2.582, 2.666, 12.28], [5.08, 1.998, 7.617], [6.551, 1.251, 12.478], [9.003, 4.723, 21.185], [5.476, 10.267, 19.1], [7.209, 2.483, 16.953], [3.752, 2.136, 22.29], [7.252, 2.137, 22.292], [3.803, 6.957, 14.31], [5.501, 6.085, 22.665], [1.85, 9.053, 17.237], [3.866, 2.71, 17.059], [5.461, 7.502, 18.98], [2.127, 7.572, 18.633], [8.957, 8.884, 17.387], [0.248, 8.859, 20.909], [9.004, 3.28, 22.714], [3.751, 8.858, 20.906], [1.815, 2.22, 18.288], [5.378, 4.937, 18.907], [3.756, 6.137, 20.706], [4.268, 7.326, 16.834], [10.472, 2.492, 16.188], [7.246, 8.857, 20.907], [8.996, 9.971, 21.192], [7.25, 6.138, 20.706], [8.997, 0.837, 22.664], [2.153, 9.047, 15.222], [0.306, 6.28, 18.538], [5.499, 9.975, 21.195], [7.256, 3.608, 20.898], [2.001, 3.278, 22.708], [0.205, 1.044, 18.576], [5.526, 2.23, 18.84], [5.649, 3.672, 17.304], [9.045, 4.954, 19.034], [0.252, 6.139, 20.705], [5.504, 4.725, 21.183], [5.5, 0.84, 22.671], [0.248, 7.382, 22.295], [9.028, 10.214, 19.069], [3.75, 7.383, 22.295], [3.476, 0.585, 13.826], [8.996, 8.526, 22.719], [9.021, 7.447, 18.861], [8.978, 3.775, 17.162], [2.053, 5.036, 19.097], [7.265, 6.377, 18.615], [0.25, 2.135, 22.289], [1.999, 6.083, 22.661], [3.754, 3.607, 20.896], [2.0, 0.836, 22.662], [0.248, 0.888, 20.705], [5.664, 8.989, 15.281], [7.261, 1.148, 18.575], [7.246, 7.382, 22.296], [0.179, 10.264, 17.002], [1.916, 3.518, 16.676], [1.999, 9.97, 21.19], [5.551, 8.943, 17.497], [3.675, 6.296, 18.614], [0.848, 10.178, 10.628], [7.334, 5.006, 17.152], [1.93, 10.277, 19.036], [9.096, 2.264, 18.598], [3.757, 0.888, 20.708], [1.999, 8.526, 22.718], [3.749, 1.169, 18.518], [2.968, 5.346, 16.619], [7.247, 0.888, 20.708], [0.252, 3.608, 20.894], [5.497, 8.529, 22.724], [2.003, 4.722, 21.183], [9.0, 6.085, 22.663], [5.502, 3.282, 22.71], [0.278, 4.842, 17.099], [8.805, 0.702, 13.774], [2.339, 2.953, 14.832], [8.614, 8.909, 15.329], [3.876, 9.063, 14.156], [7.219, 10.216, 17.239], [6.914, 4.929, 13.997], [9.784, 2.443, 14.218], [0.081, 9.58, 14.105], [8.66, 3.931, 15.004], [7.191, 6.861, 14.416], [9.96, 8.066, 11.266]]}, "structure_after_r2SCAN": {"cell_angstrom": [10.5, 10.5, 28.0], "elements": "O O Si O O O O O O Si Si O Si Si Si O O O Si O O O Si O O O Si Si O O Si O O O Si O Si O O Si O O O O O Si O Si O Si Si O O Si Si Si O O O O O Si O O O O Si Si O O O O Hf O O Hf Hf O O Hf O O O Hf O O O O O O O O O Hf O O O Hf Hf O O Hf O Hf O O Hf O Hf O Hf O O O Hf O Hf Hf O O O O O Hf Hf O Hf Hf Hf Hf O O O O O O Hf O O O O Hf O O O O O O Sn O Sn Sn Sn O O O", "tags": "011110111000001011111011111000010110111000100010011000110110111011010101211221211111222112112222112221111222212121111222221121121111112211222222111111111111", "positions_angstrom": [[4.499, 5.243, 8.101], [2.119, 2.669, 9.691], [3.708, 5.924, 15.386], [6.841, 9.16, 13.094], [2.05, 7.873, 11.195], [5.368, 9.921, 7.93], [0.754, 0.891, 13.508], [9.993, 3.161, 9.716], [10.271, 9.724, 6.7], [0.792, 3.009, 8.751], [7.914, 2.068, 6.477], [8.447, 5.785, 8.61], [2.76, 0.124, 5.736], [0.438, 2.083, 5.966], [7.648, 5.886, 10.034], [2.792, 8.955, 5.323], [6.886, 7.422, 16.855], [7.469, 7.425, 10.54], [0.806, 8.447, 10.377], [3.431, 9.779, 16.932], [8.742, 9.001, 8.868], [0.823, 3.657, 5.582], [3.604, 8.304, 10.814], [6.109, 0.787, 9.923], [8.224, 10.019, 11.227], [7.543, 2.782, 10.729], [3.198, 3.1, 10.824], [3.788, 9.513, 8.124], [1.086, 4.467, 8.032], [6.609, 2.054, 5.472], [2.963, 7.455, 6.154], [4.366, 7.066, 10.15], [4.731, 3.863, 5.846], [4.757, 2.608, 10.94], [4.608, 5.542, 9.689], [4.02, 1.155, 5.318], [2.27, 1.629, 13.548], [0.696, 8.185, 8.802], [4.247, 8.818, 12.187], [8.201, 5.135, 7.153], [9.337, 1.757, 5.724], [6.716, 5.608, 6.584], [9.72, 3.053, 12.316], [8.079, 3.522, 7.181], [2.84, 0.066, 7.356], [6.01, 0.874, 8.346], [6.168, 5.222, 10.057], [5.057, 2.26, 6.004], [9.622, 5.495, 6.383], [8.998, 3.483, 10.942], [6.203, 1.94, 11.021], [3.342, 8.028, 7.631], [1.396, 0.926, 5.276], [5.08, 5.308, 6.572], [10.201, 9.387, 8.201], [6.876, 8.266, 14.416], [7.493, 1.018, 7.667], [0.228, 0.15, 9.292], [4.878, 4.719, 15.279], [1.676, 6.366, 6.171], [3.515, 4.684, 10.553], [7.535, 0.008, 12.605], [8.598, 5.062, 11.07], [4.261, 6.503, 5.773], [3.531, 9.505, 9.735], [-0.103, 7.428, 16.782], [0.707, 5.04, 6.52], [8.521, 8.639, 10.414], [0.707, 1.94, 7.548], [2.59, 2.54, 12.24], [5.08, 1.998, 7.617], [6.471, 1.214, 12.456], [8.663, 4.394, 20.915], [5.138, 9.968, 18.827], [6.883, 2.233, 16.769], [3.411, 1.808, 22.02], [6.911, 1.808, 22.022], [3.461, 6.78, 14.08], [5.16, 5.757, 22.396], [1.511, 8.748, 16.976], [3.501, 2.364, 16.805], [5.146, 7.203, 18.733], [1.795, 7.255, 18.372], [8.643, 8.581, 17.118], [-0.093, 8.531, 20.639], [8.664, 2.952, 22.444], [3.411, 8.53, 20.636], [1.492, 1.915, 18.13], [5.106, 4.644, 18.593], [3.415, 5.808, 20.437], [3.956, 7.044, 16.586], [10.156, 2.174, 16.072], [6.905, 8.529, 20.638], [8.656, 9.643, 20.922], [6.909, 5.81, 20.437], [8.656, 0.508, 22.395], [1.795, 8.815, 14.942], [-0.015, 6.014, 18.283], [5.159, 9.647, 20.925], [6.916, 3.28, 20.629], [1.66, 2.95, 22.438], [-0.126, 0.724, 18.334], [5.165, 1.92, 18.599], [5.245, 3.296, 17.097], [8.594, 4.623, 18.743], [-0.089, 5.811, 20.436], [5.164, 4.396, 20.914], [5.16, 0.512, 22.401], [-0.092, 7.054, 22.025], [8.696, 9.896, 18.798], [3.41, 7.054, 22.025], [3.33, 0.462, 13.895], [8.655, 8.198, 22.45], [8.689, 7.131, 18.591], [8.673, 3.419, 17.004], [1.745, 4.693, 18.781], [6.927, 6.081, 18.356], [-0.091, 1.807, 22.019], [1.659, 5.755, 22.392], [3.413, 3.279, 20.627], [1.659, 0.508, 22.392], [-0.093, 0.56, 20.436], [5.39, 8.735, 15.072], [6.931, 0.826, 18.342], [6.906, 7.054, 22.026], [-0.14, 9.945, 16.754], [1.57, 3.276, 16.574], [1.659, 9.642, 20.92], [5.245, 8.647, 17.247], [3.354, 6.002, 18.355], [0.848, 10.129, 10.486], [7.05, 4.784, 16.675], [1.61, 9.953, 18.754], [8.766, 1.935, 18.414], [3.417, 0.56, 20.438], [1.659, 8.197, 22.448], [3.392, 0.816, 18.282], [2.684, 5.057, 16.368], [6.907, 0.56, 20.439], [-0.089, 3.28, 20.625], [5.156, 8.201, 22.454], [1.663, 4.394, 20.914], [8.66, 5.757, 22.394], [5.162, 2.954, 22.44], [-0.079, 4.567, 16.884], [8.675, 0.498, 13.687], [1.881, 2.768, 14.683], [8.33, 8.589, 15.088], [3.611, 8.918, 14.013], [6.907, 9.917, 16.987], [6.861, 4.9, 14.618], [9.74, 2.184, 14.04], [-0.088, 9.326, 13.743], [8.445, 3.617, 14.818], [6.842, 6.706, 13.979], [9.908, 8.038, 11.106]]}, "run_times": ["melt and quench of 2 cells with the learned potential PET-MAD, 64 runs (156 atoms): 2,024 to 5,084 s each on 4 vCPUs (AMD EPYC, Intel Xeon).", "r²SCAN relaxation, 128 runs (156 atoms): 91 to 918 s each on 16 vCPUs (AMD EPYC, Intel Xeon).", "HSE06 single point, 4 runs (156 atoms): 401 to 711 s each on 16 vCPUs (AMD EPYC, Intel Xeon)."]}